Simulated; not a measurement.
{"formula": "La2Au6Si3", "space_group": "P-62m", "property": "optical response and colour of a metal", "method": {"name": "r²SCAN", "program": "dft", "known_error": "In our tests on 21 metals, its reflectance near 633 nm missed the measured one by 4 percentage points in the median, but by 19 to 28 in copper, TiN and AuAl₂, and in an earlier test by 38 in VN."}, "notes": ["The spectrum is that of independent particles, without local fields or spin–orbit coupling. The free electrons' damping isn't calculated, but taken as 0.1 eV. The transitions between bands are smeared by 0.1 eV, and their lifetimes, which would smooth peaks and dips, are left out.", "A reflectance is a flat surface's at normal incidence, and the colour is that of its mirror reflection in daylight. They and ε are means over polarisations. The film is free-standing and has that mean ε, and the sunlight is AM1.5G. The sphere is far smaller than the wavelength, and a value for a range is a mean over photon energy.", "r²SCAN puts the filled d bands of Au too high, so any transitions from them begin too low, in a true metal by some tenths of an eV. r²SCAN misplaces the f levels of La, so the transitions from or to them are unreliable.", "The lowest plasmon is taken as the first energy at which ε₁ rises through zero with an ε₂ under 2, or under 5 if that zero is sharp. The strongest peak of energy loss can lie far higher. Over 8 eV ε₁ often grazes zero, so the plasmon can be many eV wide, and another zero could have counted. Its energy hasn't been tested against measurement."], "structure": {"cell": {"a": 7.692, "c": 4.415}, "sites": [["La", "2c", "1/3", "2/3", 0], ["Au", "3f", 0.2115, 0, 0], ["Au", "3g", 0.6685, 0, 0.5], ["Si", "3g", 0.3464, 0, 0.5]], "relaxed_in": "r²SCAN", "starting_structure": "a calculated one from the Alexandria database"}, "values": {"unscreened_plasma_energy_of_free_electrons_eV": 3.55, "least_unscreened_plasma_energy_over_polarisations_eV": 2.93, "polarisation_of_plasmon_and_onset": "along c", "lowest_plasmon_eV": 12.28, "interband_onset_eV": null, "reflectance_percent": {"450 nm": 44, "550 nm": 47, "633 nm": 51, "650 nm": 52}, "permittivity_at_633_nm": {"ε1": -2.2, "ε2": 13}, "interband_ε2": {"0.5 eV": 80, "0.75 eV": 55, "1 eV": 34, "1.25 eV": 28, "1.5 eV": 21, "2 eV": 13, "3 eV": 12, "5 eV": 7.3}, "plasmonic_quality_−ε1/ε2_at_633_nm": 0.16, "colour_CIELAB": {"L*": 74, "a*": 1, "b*": 4, "C*": 4}, "sunlight_absorbed_by_an_opaque_piece_percent": 42, "daylight_through_a_10_nm_film_percent": 33, "width_of_hyperbolic_range_eV": 0.0, "absorption_of_a_small_sphere_in_water_um2_per_um3": {"400 to 700 nm": 19, "700 to 1350 nm": 5.9}, "mean_interband_ε2_from_800_to_2500_nm": 40}, "ground_state": {"method": "r²SCAN", "program": "dft", "energy_above_hull_meV_per_atom": 0, "magnetic_order": "none"}, "notes_on_the_results": {"notes": ["The free electrons' plasma energy is 3.55 eV (2.9 across c and 4.5 along c). The plasmon is given for light polarised along c, where the crystal conducts best. That polarisation's ε₁ first rises through zero at 2.17 eV, but with an ε₂ of 9.6 that is too damped to count as a plasmon. The lowest zero that is sharp, or has little loss, is the plasmon at 12.28 eV.", "For light polarised along c, the ε₂ of the transitions between bands is already over 1 at 0.3 eV, the lowest energy that is looked at, so no onset is given. A clear window, in which it stays under 1 just above the plasmon, is looked for only where the plasmon lies under 5 eV.", "At 633 nm, depending on the polarisation, it reflects 51% across c and 49% along c, a contrast of 2 points.", "The absorption of a small sphere of it in water has no strong, clear peak between 0.5 and 5 eV, but rises to 70 μm² per μm³ by 5 eV. The sphere's plasmon needs ε₁ near −3.5 and a small ε₂.", "From 3.25 eV to 3.79 eV, ε₁ is negative for one polarisation and positive for another, and that is the widest of several such stretches. But to count as hyperbolic it has to be larger in size than ε₂ in both, and no such range is 0.05 eV wide. Within that stretch it comes nearest at 3.48 eV, where ε is −0.77 + 10i across c and 2.3 + 12i along c."]}, "run_times": {"this_property": ["r²SCAN single point with independent-particle optics (11 atoms, 360 k-points, 166 bands, k·p interpolation between the k-points): 2.1 min on 4 vCPUs (AMD EPYC)."]}}